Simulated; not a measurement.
{"formula": "K2Mg2SbP", "space_group": "P4mm", "property": "refractive index and optical absorption", "method": {"name": "r²SCAN+rVV10 by independent particles, moved to HSE06's gap, without excitons, local fields, phonons or spin–orbit coupling", "program": "dft", "known_error": "In our tests on 54 crystals with direct gaps over 1.2 eV, it missed the refractive index measured below the gap by 3% on average, while Abbe numbers were about a quarter too high, and absorption near the edge was often only half the measured."}, "notes": ["If p, d or f levels of Sb form a band edge, spin–orbit coupling mixes them, which can shrink the spread between polarisations.", "The onsets share the error of HSE06's gap. In our tests on 150 semiconductors to which it gave 1 to 4 eV, HSE06 missed the measured gap by 0.3 eV on average, and was up to about 1 eV too narrow in ionic ones.", "The remaining notes are on the crystal's structure and ground state.", "The gap in r²SCAN+rVV10 is typically 20 to 30% too narrow, by our tests.", "With spin–orbit coupling a gap in r²SCAN+rVV10 is usually too narrow, so it needn't be nearer the real one than the gap without."], "caution": "Some of these results are doubtful; see the notes after them.", "structure": {"cell": {"a": 4.612, "c": 7.885}, "sites": [["K", "1a", 0, 0, 0], ["K", "1b", 0.5, 0.5, 0.2832], ["Mg", "2c", 0.5, 0, 0.6631], ["Sb", "1a", 0, 0, 0.4489], ["P", "1b", 0.5, 0.5, 0.836]], "relaxed_in": "r²SCAN+rVV10", "starting_structure": "a calculated one from the Open Quantum Materials Database"}, "values": {"refractive_index_at_long_wavelengths": 2.57, "electronic_permittivity": 6.59, "refractive_index_at_589_nm": 2.92, "refractive_index_at_589_nm_by_polarisation": {"across c": 2.94, "along c": 2.88}, "birefringence_at_long_wavelengths": 0.041, "birefringence_at_589_nm": 0.066, "abbe_number": null, "onset_of_direct_absorption_at_1_per_μm_eV": 2.01, "onset_above_band_gap_eV": 0.14, "onset_of_direct_absorption_at_10_per_μm_eV": 3.06, "direct_absorption_at_589_nm_per_μm": 1.2, "efficiency_of_an_ideal_solar_cell_0.5_μm_thick_by_direct_absorption_percent": 19.8}, "ground_state": {"method": "r²SCAN+rVV10", "program": "dft", "energy_above_hull_meV_per_atom": 29, "magnetic_order": "none"}, "notes_on_the_results": {"notes": ["Every transition is moved up by 0.19 eV, which makes the least direct gap 1.90 eV, as in HSE06. The band gap in HSE06 is 1.87 eV, and without phonons nothing is absorbed between the two.", "The transition across r²SCAN+rVV10's least direct gap, at Γ, is allowed: its Kane energy 2|p|²/m is 2.53 eV, as a mean over polarisations (3.8 across c and 0.00 along c). That is summed over the 2 transitions within about 0.03 eV of the lowest.", "Some polarisation reaches 1 per μm at 1.95 eV, and at 2.47 eV all of them do, a spread of 0.52 eV. By axis, it is first reached at 1.95 eV across c and 2.47 eV along c.", "Up to 9 eV, the mean ε₂, smoothed by 0.1 eV, has a peak of 17 at 4.0 eV.", "Light of 589 nm lies above the direct gap, so the index there is the real part of a complex one, which we haven't tested and which can change fast with the wavelength. The mean index rises by 0.3067 from 656 to 486 nm, for an Abbe number of 6.3, which doesn't count, since the crystal absorbs at or near those wavelengths.", "Sunlight (AM1.5G) offers 17.7 mA/cm² above the band gap of 1.87 eV, of which a film 500 nm thick on a mirror, with no reflection at its front, absorbs 13.7. With only the radiative loss of a perfect absorber with that gap, a film's efficiency would be 19.8%.", "Spin–orbit coupling, which is left out, narrows the least direct gap by 0.16 eV, and may move the onsets by as much. The absorption at 589 nm could then be much stronger."]}, "run_times": {"this_property": ["HSE06 single point with band energies (6 atoms, 75 k-points, bands at 5 k-points): 7 s on 16 vCPUs (AMD EPYC).", "r²SCAN+rVV10 single point with independent-particle optics (6 atoms, 100 k-points, 50-point k-mesh for the optics, 60 bands, k·p interpolation between the k-points): 41 s on 4 vCPUs (Intel Xeon).", "r²SCAN+rVV10 single point with independent-particle optics (6 atoms, 100 k-points, 1 k-point for the optics, 12 empty bands): 20 s on 4 vCPUs (Intel Xeon).", "Together these used 5.9 vCPU-minutes."]}}